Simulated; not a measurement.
{"formula": "Rb2(OH)Br", "space_group": "P2_1/m", "property": "point defect", "of": {"defect": "Rb vacancy", "site": ["Rb", "2e", 0.207, 0.25, 0.3831]}, "method": {"name": "HSE06 supercell at one k-point, with the atoms held where r²SCAN+rVV10 left them after a search in PBEsol, and corrected for its size", "program": "VASP 6.6.1, with our DFT code for the band gap and the permittivities, and pydefect 0.10.1 for the correction", "known_error": "This sort of defect wasn't checked systematically, but donors' levels deeper than 0.1 eV were 0.3 eV from measured ones on average, and anion vacancies' 0.5 eV; it binds localised holes less deeply than our study in r²SCAN, by up to 2 eV in the widest gaps."}, "notes": ["The remaining notes are on the crystal's structure and ground state.", "The gap in r²SCAN+rVV10 is typically 20 to 30% too narrow, by our tests."], "caution": "Some of these results are doubtful; see the notes after them.", "values": {"host_band_gap_eV": 5.05, "stable_charges": [0, -1], "further_charges_may_be_stable": true, "transition_levels": [{"charges": "0/-1", "above_valence_band_eV": 0.88, "below_conduction_band_eV": 4.17}]}, "structure": {"cell": {"a": 6.848, "b": 4.43, "c": 8.845, "beta": 108.38}, "sites": [["Rb", "2e", 0.207, 0.25, 0.3831], ["Rb", "2e", 0.2175, 0.25, 0.9643], ["O", "2e", 0.808, 0.25, 0.8291], ["H", "2e", 0.6595, 0.25, 0.7886], ["Br", "2e", 0.6764, 0.25, 0.3016]], "relaxed_in": "r²SCAN+rVV10", "starting_structure": "a calculated one from the Materials Project"}, "ground_state": {"method": "r²SCAN+rVV10", "program": "our DFT code", "energy_above_hull_meV_per_atom": 9, "magnetic_order": "none"}, "notes_on_the_results": {"notes": ["Charges from +1 to −1 were calculated, in a supercell of 50 atoms whose images lie 10.3 Å apart. There, at one mean-value k-point, away from Γ, VASP relaxed six defect structures with PBEsol, and then, with r²SCAN+rVV10, the best at each charge that the defect held. A relaxation stops, often at its first step in the second functional, once it is predicted to gain under 4 meV more in the first or 8 meV in the second, and that gain is counted. One that runs out of steps may have up to 50 meV left. The size correction (after Kumagai and Oba) uses a static permittivity of 4.9 to 6.2 by axis. Of two sites it is on the one that is lowest at a charge of −1, by 0.11 eV in PBEsol. Its other charges were started only there, and on another site its levels may differ.", "VASP then ran HSE06 on two of the defect's structures and on the perfect cell, with the atoms held. Those are the states that were stable in r²SCAN or might become so, and the hybrid hasn't tested any other charge. The valence-band top is the perfect cell's highest level, moved by r²SCAN's step from its k-point to the true top, and the gap of 5.0 eV is HSE06's by our DFT code.", "As the Fermi level rises through the gap, the defect's charge goes from 0 to −1. (0/−1) lies 0.88 eV above the valence-band top and 4.17 eV below the conduction-band bottom. No positive state was found to be stable in the gap (but no starting structure put a second hole into the first one's distortion).", "Counting from the valence-band top, the study from r²SCAN+rVV10's energies, in the same gap, has (0/−1) at 1.96 eV. That study's energy at a charge of 0 isn't plain r²SCAN's, whose self-interaction tends to spread a carrier. The trapped hole's energy is taken from its orbital, as calculated in the same structure without that carrier.", "At a charge of −1, its 2 nearest O (at first 2.88 Å away) move about 0.25 Å outwards, its 2 nearest H (at first 2.99 Å away) move about 0.1 Å inwards, and its 4 nearest Br (at first 3.45 to 3.51 Å away) move about 0.1 Å outwards. At a charge of 0, with one unpaired electron and 84% of the atoms' spin on one O, its 2 nearest O (at first 2.88 Å away) move about 0.1 Å outwards, its 2 nearest H (at first 2.99 Å away) move about 0.25 Å inwards, and its 4 nearest Br (at first 3.45 to 3.51 Å away) move about 0.05 Å outwards.", "With self-interaction taken out, the study in r²SCAN traps a hole 1.96 eV from the valence-band top, at a charge of 0. Methods can differ by half an eV or more on such a carrier, even on one structure.", "HSE06 often makes so wide a gap too narrow, by a few tenths of an eV or, in the widest, by over 2 eV, so levels may lie further from one edge or both than is given, and one just inside the true gap may be missed."]}, "run_times": {"this_property": ["Our DFT code, r²SCAN single point, 2 runs (10 atoms): 7 s (36 k-points) and 13 s (144 k-points) on 4 vCPUs (AMD EPYC).", "Our DFT code, r²SCAN single point with band energies (10 atoms, 36 k-points, bands at 96 k-points): 9 s on 16 vCPUs (AMD EPYC).", "Our DFT code, r²SCAN single point with band energies (10 atoms, 36 k-points, bands at 37 k-points): 7 s on 4 vCPUs (AMD EPYC).", "Our DFT code, HSE06 single point with band energies (10 atoms, 30 k-points, bands at 3 k-points): 73 s on 16 vCPUs (Intel Xeon).", "Our DFT code, r²SCAN single point with band energies (10 atoms, 80 k-points, bands at 4 k-points): 9 s on 4 vCPUs (Intel Xeon).", "Our DFT code, r²SCAN DFPT Γ-point phonons, permittivity and Born charges with their ground state (10 atoms, 36 k-points, further k-points of its own for the field's response): 23 s on 16 vCPUs (Intel Xeon).", "pydefect, finite-size charge corrections, 14 runs: 2 to 3 s each on 4 vCPUs, summing to 32 s.", "Its runs, timed or not, include those on the perfect crystal, and the semilocal search for the defect's structures."]}}